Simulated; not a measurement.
{"formula": "La3ZnAlS7", "space_group": "P6_3", "property": "dielectric response", "method": {"name": "r²SCAN perturbation theory, at 0 K", "program": "dft", "known_error": "In our tests against measurements, in r²SCAN, electronic permittivities of main-group and closed-shell compounds were typically 4% too high (65 crystals), and static ones under 20 were 4% off (85, mostly measured at room temperature)."}, "notes": ["The indices and the reflectance, at normal incidence, hold well below the gap and above the vibrations, and the polarisability is by Clausius and Mossotti's relation. A single permittivity is a mean over directions, and the single index and the reflectance follow from the mean electronic permittivity. The principal indices are listed lowest first, and the birefringence is their spread.", "Tensors have x along a and y in the plane of a and b, and a Born tensor is that of the atom at its site's listed position, with a row for each direction of the field. An element's sites are numbered in the structure's order.", "The listed frequencies are harmonic, at Γ and transverse, with each degenerate set given once. Stability away from Γ wasn't calculated.", "The static permittivity is for a cell that keeps its shape, so it leaves out any part from a piezoelectric strain.", "The remaining notes are on the crystal's structure and ground state.", "The gap in r²SCAN is typically 20 to 30% too narrow, by our tests."], "caution": "The crystal's structure or ground state is in some doubt; see the notes after the results.", "values": {"static_permittivity": 15.4, "electronic_permittivity": 6.14, "ionic_permittivity": 9.23, "refractive_index": 2.48, "principal_refractive_indices": [2.416, 2.507, 2.507], "birefringence": 0.092, "reflectance_below_the_gap": 0.18, "electronic_polarisability_Å3_per_formula_unit": 42.2, "static_permittivity_tensor": [[14.9, 0, 0], [0, 14.9, 0], [0, 0, 16.4]], "electronic_permittivity_tensor": [[6.29, 0, 0], [0, 6.29, 0], [0, 0, 5.84]], "born_charges_e": [{"site": "La", "mean": 4.2, "tensor": [[3.79, -0.15, 0.31], [-0.09, 5.02, 0.54], [0.31, 0.2, 3.8]]}, {"site": "Zn", "mean": 1.49, "tensor": [[1.76, -0.01, 0], [0.01, 1.76, 0], [0, 0, 0.94]]}, {"site": "Al", "mean": 2.58, "tensor": [[2.37, 0.09, 0], [-0.09, 2.37, 0], [0, 0, 3.01]]}, {"site": "S1", "mean": -2.38, "tensor": [[-2.22, -0.02, 0], [0.02, -2.22, 0], [0, 0, -2.71]]}, {"site": "S2", "mean": -2.37, "tensor": [[-2.8, -0.09, 0.05], [-0.17, -2.08, -0.2], [-0.01, -0.14, -2.22]]}, {"site": "S3", "mean": -2.4, "tensor": [[-2.69, 0.26, 0.26], [0.32, -2.52, -0.22], [0.36, -0.19, -1.99]]}], "infrared_active_frequencies_cm-1": [44, 59, 76, 98, 122, 133, 138, 151, 152, 167, 193, 195, 206, 213, 229, 264, 284, 327, 349, 353, 421, 466], "permittivity_that_each_adds": [0.6, 0.03, 0.04, 0.3, 0.05, 0.99, 1.16, 1.13, 1.58, 0.38, 0.1, 0.02, 0.02, 0.19, 1.8, 0.18, 0.13, 0.01, 0.01, 0.09, 0.28, 0.14], "other_optical_frequencies_cm-1": [71, 82, 85, 89, 101, 110, 111, 138, 150, 174, 181, 190, 194, 211, 220, 226, 240, 260, 280, 311, 346, 351, 437, 471], "highest_polar_longitudinal_frequency_cm-1": 487}, "structure": {"cell": {"a": 10.277, "c": 6.118}, "sites": [["La", "6c", 0.1377, 0.3752, 0], ["Zn", "2a", 0, 0, 0.0635], ["Al", "2b", "1/3", "2/3", 0.4189], ["S", "2b", "1/3", "2/3", 0.7827], ["S", "6c", 0.0927, 0.2486, 0.5334], ["S", "6c", 0.1037, 0.5831, 0.2723]], "relaxed_in": "r²SCAN", "starting_structure": "a calculated one from the Materials Project"}, "ground_state": {"method": "r²SCAN", "program": "dft", "energy_above_hull_meV_per_atom": 7, "magnetic_order": "none"}, "notes_on_the_results": {"notes": ["Of the 9.23 that the ions add to the mean permittivity, 1.80 comes from the vibration at 229 cm⁻¹ (kinetic energy 87% S), 1.58 from that at 152 cm⁻¹ (60% S and 30% La) and 1.16 from that at 138 cm⁻¹ (59% S, 19% La, 12% Al and 10% Zn). The lowest vibration that adds 0.1 or more is at 44 cm⁻¹ (54% Zn, 33% La and 12% S), and adds 0.60. The polar vibrations' mean frequency, weighted by what each adds and taken over inverse squares, is 119 cm⁻¹.", "The lowest optical vibration's kinetic energy is 54% Zn, 33% La and 12% S, and the highest one's 63% Al and 37% S.", "The remaining notes are on the crystal's structure and ground state.", "The crystal's relaxation moved far from the starting structure."]}, "run_times": {"this_property": ["r²SCAN DFPT Γ-point phonons, permittivity and Born charges with their ground state (24 atoms, 45 k-points, further k-points of its own for the field's response): 2.3 min on 16 vCPUs (AMD EPYC)."]}}